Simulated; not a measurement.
{"step": "BH3* → BH2* + H*", "covered_by": "B*, 18 in the cell, or 16.2 a nm²", "face": "Mo(321)", "about": "Part of a network of reactions for the thermal atomic layer deposition of Mo on itself. The slab was cut from the crystal at rev-vdW-DF2's lattice (a = 3.149 Å), and is 8.2 Å thick, with its lowest 45% of atoms held. It has narrow (110) terraces, between close-packed steps. In rev-vdW-DF2's tests of this slab with Cl, CO and an adatom, a finer k-mesh than the energies' moved an energy of adsorption by up to 0.02 eV (0.9%), a wider cell (where the site was the same) by 0.010 eV (0.5%), and more held layers by 0.007 eV (0.4%), where the percentages are of those energies' mean size.", "method": "Plane-wave PAW DFT in our DFT code. rev-vdW-DF2 made the structures and vibrations, from starts that learned potentials proposed, and r²SCAN+rVV10, optB88-vdW and RPBE are single points on those structures. optB88-vdW is close kin to rev-vdW-DF2, so their agreement shows little. RPBE has no dispersion, so it binds large fragments too weakly, to the slab and to each other. A star marks what is adsorbed. Energies are electronic, with no zero-point energy unless they say so. PET-MAD ran with D3 dispersion. The slab is Mo66, with its lowest 30 atoms held, in a cell of 1.11 nm² by 25 Å, with a dipole correction. Its k-mesh is 2×2 shifted for structures and 3×3 for energies, which are extrapolated from a Gaussian smearing of 0.2 eV. Each energy had a search for lower electronic states. rev-vdW-DF2's also tested for a magnet, and the other methods have spin only where it found one. In a bond or a structure the slab's atoms are marked (s) and the layer's (l), and z is from the slab's highest atom under the layer alone. Atoms count as bonded within 1.22 times the sum of their covalent radii plus 0.1 Å, and hollows of different stacking aren't told apart. Wavenumbers are with the slab held still, so by the reduced mass the stretch of a bond to one of its atoms is too low, by up to about half where that atom is much the lighter. The layer is held still too, so the stretch of a heavy atom's bond to one of its light atoms can be several times too low. The layer serves as the surface. Its atoms stay near their places in the lowest arrangement found in which all touch the slab, and none of the slab's moves by over about 1.8 Å. Each energy is taken against that layer alone. Whatever the equation names is added to the whole layer. Whether such a layer would form, or last at a process's temperature, isn't tested here. Each reactant and product is at its lowest found, in a cell of its own with the whole layer.", "the_layer_alone_in_rev-vdW-DF2": {"copies_by_their_bonds": {"B to 3 Mo": 10, "B to 4 Mo": 6, "B to 5 Mo": 2}, "contacts_of_bonding_length_between_copies": {"B–B": 26}, "it_rebuilds_the_face": "It moves atoms of the slab by up to about 1.2 Å."}, "search": "The learned potential PET-MAD began 18 scans and 40 guesses with the bonds half made, and refined the lowest. DFT tried 2 of its lowest paths, and a lower one may exist. Moves between sites are taken to be faster than the step.", "known_errors": ["Against 15 barriers of small molecules on Ru, Rh, Ir and NiAl, derived from measurements (three are those of functionals that match molecular beams, one of them RPBE), the mean absolute error was 0.41 eV (46% of the mean size) in rev-vdW-DF2, 0.50 (55%) in r²SCAN+rVV10, 0.35 (39%) in optB88-vdW and 0.16 (18%) in RPBE. On average rev-vdW-DF2 put the 7 from the gas 0.56 eV (77%) too low, the 5 splittings on the surface 0.29 eV (31%) too low and the 3 recombinations 0.28 eV (22%) too high. In rev-vdW-DF2, 29 differences between them of over 0.2 eV (0.87 on average) were 58% off, and 86% had the right sign. So rev-vdW-DF2 missed our pass mark (0.2 eV and 25%, with differences under 50% off and 85% right in sign). RPBE met it. Trends between faces are barely tested. No measured case had a halogen, a precursor or a large ligand, or was on Mo or a silicide.", "That check is of clean faces. Among spectators only two values were checked, water's binding among O on Ru and CO's barrier to burning among O on Rh (with 0.44 of a layer, against the measured 0.5), and the mean absolute error was 0.18 eV (20% of the mean size) in rev-vdW-DF2, 0.33 (37%) in r²SCAN+rVV10, 0.18 (21%) in optB88-vdW and 0.27 (30%) in RPBE. These are too few for a pass.", "A lower arrangement may exist. A fragment that is no step's reactant has seldom had such a start.", "Of 161 random states and tops on covered faces, a search twice as long from another seed found one lower by over 0.1 eV for 29 (18%), by 1.12 eV at most, and only a higher one for 25. It found one for 1 of the 2 that had none.", "In 14 random cases with no spin in the narrower cells, VASP's r²SCAN+rVV10 gave the saddles' heights over their two ends within 0.008 eV of this program's on average (1.0% of their mean size), and 0.04 eV at worst."], "outcome": "The top is a saddle that was converged on DFT's forces, with a negative curvature along its mode. DFT relaxations from its two sides gave the structures before and after it. Those could stop at 0.05 eV/Å, so either may be a shelf and no true minimum.", "top_above_the_reactants_eV": {"covered": {"r²SCAN+rVV10": 0.67, "optB88-vdW": 0.68, "RPBE": 0.67}, "clean": {"rev-vdW-DF2": 0.03, "r²SCAN+rVV10": 0.03, "optB88-vdW": 0.05, "RPBE": 0.04}}, "top_above_the_free_molecule_eV": {"covered": {"r²SCAN+rVV10": -2.17, "optB88-vdW": -1.91, "RPBE": -1.52, "signs": "agree"}, "clean": {"rev-vdW-DF2": -2.85, "r²SCAN+rVV10": -3.09, "optB88-vdW": -2.59, "RPBE": -2.25}}, "top_above_the_products_eV": {"covered": {"r²SCAN+rVV10": 0.85, "optB88-vdW": 0.62, "RPBE": 0.68}, "clean": {"rev-vdW-DF2": 0.67, "r²SCAN+rVV10": 0.77, "optB88-vdW": 0.7}}, "reaction_energy_eV": {"covered": {"rev-vdW-DF2": -0.09, "r²SCAN+rVV10": -0.18, "optB88-vdW": 0.06, "RPBE": 0.0, "range": "0.24 eV, of values near zero (0.24 eV without RPBE)", "signs": "differ"}, "clean": {"rev-vdW-DF2": -0.64, "r²SCAN+rVV10": -0.73, "RPBE": -0.7}}, "rise_of_the_top_from_the_clean_face_eV": {"r²SCAN+rVV10": 0.91, "optB88-vdW": 0.68, "RPBE": 0.72, "signs": "agree"}, "rates": {"about": "By transition-state theory, at kT/h over the highest in free energy of the top and the two sides, with no tunnelling, diffusion or count of equivalent paths. Where two fragments meet, a constant is per site, and is to be multiplied by both coverages. The adsorbate's atoms vibrate harmonically on a rigid slab, with imaginary modes and those under 50 cm⁻¹ raised to that, which understates the entropy of what is loosely bound. They leave out the layer's own vibrations and the entropy of its arrangements.", "°C": [200, 300, 400], "forward": {"rev-vdW-DF2_zero_point_change_to_the_top_eV": -0.09, "rev-vdW-DF2_prefactor_over_the_top_at_300_°C_per_s": "9.0e+12", "log10_rate_constant_per_s": {"rev-vdW-DF2": [7.0, 8.1, 8.9], "r²SCAN+rVV10": [6.7, 7.9, 8.7], "optB88-vdW": [6.6, 7.8, 8.6], "RPBE": [6.7, 7.8, 8.6], "range": [0.4, 0.3, 0.3], "range_without_RPBE": [0.4, 0.3, 0.3]}}, "backward": {"rev-vdW-DF2_zero_point_change_to_the_top_eV": -0.01, "rev-vdW-DF2_prefactor_over_the_top_at_300_°C_per_s": "7.9e+12", "log10_rate_constant_per_s": {"rev-vdW-DF2": [5.1, 6.5, 7.5], "r²SCAN+rVV10": [3.9, 5.5, 6.6], "optB88-vdW": [6.3, 7.5, 8.3], "RPBE": [5.7, 7.0, 7.9], "range": [2.4, 2.0, 1.7], "range_without_RPBE": [2.4, 2.0, 1.7]}}, "from_the_gas": {"about": "Of an ideal gas that is trapped at every collision, and then either leaves or takes this step, on 15 sites a nm².", "collisions_per_site_and_s_at_10_Pa": [22000.0, 20000.0, 18000.0], "log10_chance_per_collision": {"rev-vdW-DF2": [0.0, 0.0, 0.0], "r²SCAN+rVV10": [0.0, 0.0, 0.0], "optB88-vdW": [0.0, 0.0, 0.0], "RPBE": [0.0, 0.0, 0.0], "range": [0.0, 0.0, 0.0], "range_without_RPBE": [0.0, 0.0, 0.0]}}}, "in_rev-vdW-DF2": {"apart": {"BH3*": "B to 1 B and 2 Mo; H to 1 Mo (×2)", "BH2*": "B to 1 B and 4 Mo; H to 2 Mo", "H*": "H to 3 Mo"}, "along_the_path": {"before": {"eV_against_the_top_on_the_structures_mesh": -0.07, "parting_B1–H2_Å": 1.39, "bonded": "B to 1 B and 3 Mo; H to 1 B; H to 1 Mo (×2)"}, "top": {"eV_against_the_top_on_the_structures_mesh": 0.0, "parting_B1–H2_Å": 1.82, "bonded": "B to 1 B and 3 Mo; H to 1 B; H to 1 Mo (×2)"}, "after": {"eV_against_the_top_on_the_structures_mesh": -0.05, "parting_B1–H2_Å": 2.35, "bonded": "B to 1 B and 3 Mo; H to 1 B; H to 1 Mo (×2)"}}, "at_the_top": {"bonds_to_the_slab_Å": {"B1–B(l)": [1.98], "B1–Mo(s)": [2.24, 2.32, 2.46], "H2–B(l)": [1.25], "H3–Mo(s)": [2.09], "H4–Mo(s)": [2.0]}, "own_bonds_Å": {"B1–H3": 1.28, "B1–H4": 1.28}, "bader_charge_e": -0.88, "bader_charges_e": {"B1": 0.6, "H2": -0.45, "H3": -0.51, "H4": -0.52}, "work_function_eV": {"the_layer_alone": 5.0, "with_it": 5.04}, "wavenumbers_cm-1": "393i 341 433 474 563 696 840 849 1116 1940 1999 2151", "structure_Å": "B1 0.00 0.00 0.58; H2 -0.96 -1.30 1.42; H3 -0.54 0.97 1.22; H4 1.09 -0.35 1.14; Mo(s) -0.85 -0.05 -1.49; Mo(s) -0.03 2.29 -0.32; Mo(s) 2.04 0.41 -0.44; B(l) -1.18 -1.54 0.21"}}, "doubts": ["Some of these results are doubtful; see the notes after them."], "notes_on_the_results": {"doubts": ["The top moves distant atoms of the slab or the layer by up to 1.02 Å, so its energy may include a change of the face itself."]}, "run_times": ["a search for a fragment's layers with the learned potential PET-MAD (92 atoms): 2,033 s on 16 vCPUs (AMD EPYC).", "anneals by molecular dynamics, and relaxations with a learned potential, and not DFT (84 atoms): 122 s on one shared H100.", "relaxations with a learned potential, and not DFT (84 atoms): 2 s on one shared H100.", "rev-vdW-DF2 relaxation of a slab in our DFT code, 5 runs (84 atoms): 94 to 237 s each on 16 vCPUs (AMD EPYC, Intel Xeon).", "rev-vdW-DF2 single point on a slab in our DFT code, with a search for lower electronic states, 4 runs (84 to 88 atoms): 40 to 456 s each on 16 vCPUs (AMD EPYC, Intel Xeon).", "a search for a fragment's poses with the learned potential PET-MAD (88 atoms): 117 s on 16 vCPUs (AMD EPYC).", "a search for a step's saddles with the learned potential PET-MAD (88 atoms): 1,015 s on 16 vCPUs (Intel Xeon).", "rev-vdW-DF2 search for a saddle and its ends in our DFT code, with the learned potential PET-MAD choosing the steps (88 atoms): 460 s on 16 vCPUs (AMD EPYC).", "r²SCAN+rVV10 single point on a slab in our DFT code, with a search for lower electronic states, 2 runs (84 to 88 atoms): 156 to 192 s each on 16 vCPUs (AMD EPYC).", "optB88-vdW single point on a slab in our DFT code, with a search for lower electronic states, 2 runs (84 to 88 atoms): 105 to 112 s each on 16 vCPUs (Intel Xeon).", "RPBE single point on a slab in our DFT code, with a search for lower electronic states, 2 runs (84 to 88 atoms): 61 to 66 s each on 16 vCPUs (AMD EPYC, Intel Xeon).", "rev-vdW-DF2 force constants of an adsorbate by finite differences in our DFT code (88 atoms): 438 s on 16 vCPUs (AMD EPYC)."]}